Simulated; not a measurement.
{"material": "Hf₂Au on InAlAs₂(001)", "family": "metallic compounds on III–V and II–VI semiconductors", "design": {"semiconductor": "InAlAs2", "face": "(001)", "contact": "Hf2Au"}, "name": "Hf₂Au on InAlAs₂(001)", "semiconductor": "InAlAs2", "semiconductor_face": "(001)", "contact": "Hf2Au", "contact_structure": "relaxed from COD 1510176", "contact_space_group": "I4/mmm", "spin": "none, so any magnetic order is left out", "terminating_element": null, "segregated_element": null, "method": "Periodic cells of alternating semiconductor and contact, each with two interfaces and its own orientation of the contact, which takes the strain. The learned potential PET-MAD chose each cell's endings and arrangement. Our DFT code then relaxed all but the semiconductor's middle in r²SCAN (with that build's own PAW datasets, at 480 eV). That build's own runs of the bulk crystals set its energies and levels against tables of the crystals' lattices, energies of formation and HSE06 band edges. Those tables and the comparison with measurements were made beforehand, with older builds of our DFT code. A barrier joins r²SCAN's Fermi level to the bulk's HSE06 band edges through the electrostatic potential in that middle, with spin–orbit coupling in the valence edge. It and the interface energy are means of the cell's two interfaces. The interface energy is against the bulk semiconductor and the strained contact, whose strain energy is the learned potential's, at the chemical potentials given, which are in the middle of any range that is left free, and against the pure element for any added atoms. That with no reservoir has each cell at the potentials that favour it least, of those that the two crystals allow with the difference between the two mixed elements held as given. A relaxation has settled once its forces are under 0.12 eV/Å and the next step promises under 0.03 eV, or once they are under 0.35 eV/Å and two steps have gained under 0.03 eV.", "check_against_measurements": {"summary": "This method failed its comparison with measurements on such contacts. Against 47 published barriers of cleanly laid contacts on III–V crystals, nearly all pure metals and two on an antimony-covered face, it was 0.30 eV off (root mean square), and 0.19 eV too low on average. The difference between two contacts on one crystal was 0.22 eV off, which is worse than the 0.17 eV of predicting none, though the difference between two semiconductors under one metal did beat that. These compounds, the ordered alloys and interface energies are unchecked. So these values are this method's, and aren't known to be a real contact's.", "properties": {}}, "notes": ["arsenic's chemical potential is against its layers as r²SCAN relaxed them, which lie much further apart than in grey arsenic", "every interface is clean and at 0 K; the search lets the outer 3 to 4 Å of each crystal mix, which for a reactive metal can take up most or all of the contact, as that may be only 11 Å thick", "the search is short and can miss the lowest arrangement, and the barriers have no image lowering or band bending", "the k-mesh is shifted to leave out the zone's centre, so states at a band's very edge aren't sampled; a negative barrier means that the Fermi level lies in the band, and its size is rough", "VASP supplied the band edges' small steps from the k-mesh to the true extrema, and the spin–orbit shift", "the two mixed elements' chemical potentials differ as the energies of formation of InAs and AlAs do, or as nearly as the contact allows", "InAlAs₂ is an ordered crystal, which stands for the alloy with equal parts"], "caution": "Some of these results are doubtful; see the notes after them.", "electron_barrier_eV": 0.41, "hole_barrier_eV": 0.95, "hse06_band_gap_eV": 1.36, "interface_energy_J_per_m2": 0.41, "interface_energy_with_no_reservoir_J_per_m2": 0.9, "values_are": "means over the cells", "cells_without_a_result": 0, "barrier_standard_error_eV": 0.1, "barrier_standard_error_is": "from the 0.14 eV by which such a contact's cells usually scatter", "chemical_potentials_against_the_elements_eV": {"In": -0.37, "Al": -0.85, "As": -0.37, "Hf": -0.35, "Au": -0.69}, "cells": [{"contact_face": "(001)", "contact_strains_percent": [1.8, 1.8], "area_angstrom2": 86.3, "formula": "Al20As47Au17Hf40In20", "electron_barrier_eV": 0.47, "hole_barrier_eV": 0.9, "interface_energy_J_per_m2": 0.35, "rough_electron_barriers_at_the_semiconductors_upper_and_lower_faces_from_the_field_in_its_middle_eV": [0.39, 0.54], "k_mesh": [4, 4, 1], "largest_force_eV_per_angstrom": 0.113, "relaxation_settled": true, "thickest_mixed_layer_angstrom": 1.1, "contact_atoms": 57, "contact_atoms_over_3.6_angstrom_from_the_semiconductors": 30, "structure_from_the_learned_potential": {"lattice_angstrom": [[4.156, 8.311, 0.0], [-8.311, 4.156, 0.0], [-0.696, 0.879, 38.223]], "species": ["Hf", "Hf", "Hf", "Hf", "Hf", "Hf", "Hf", "Hf", "Hf", "Hf", "Hf", "Hf", "Hf", "Hf", "Hf", "Hf", "As", "As", "As", "As", "As", "As", "In", "In", "In", "In", "In", "As", "As", "As", "As", "As", "Al", "Al", "Al", "Al", "Al", "As", "As", "As", "As", "As", "In", "In", "In", "In", "In", "As", "As", "As", "As", "As", "Al", "Al", "Al", "Al", "Al", "As", "As", "As", "As", "As", "In", "In", "In", "In", "In", "As", "As", "As", "As", "As", "Al", "Al", "Al", "Al", "Al", "As", "As", "As", "As", "As", "In", "In", "In", "In", "In", "As", "As", "As", "As", "As", "Al", "Al", "Al", "Al", "Au", "Al", "As", "As", "As", "As", "As", "As", "Hf", "Hf", "Hf", "Hf", "Hf", "Hf", "Hf", "Hf", "Au", "Au", "Au", "Au", "Au", "Au", "Au", "Au", "Hf", "Hf", "Hf", "Hf", "Hf", "Hf", "Hf", "Hf", "Hf", "Hf", "Hf", "Hf", "Hf", "Hf", "Hf", "Hf", "Au", "Au", "Au", "Au", "Au", "Au", "Au", "Au"], "cartesian_positions_angstrom": [[-2.807, 9.676, -15.368], [-1.672, 6.661, -15.352], [-3.806, 2.338, -15.21], [-4.918, 5.668, -15.213], [-0.649, 3.469, -15.226], [-5.944, 8.696, -15.252], [-8.06, 4.59, -15.203], [1.351, 7.658, -15.156], [-5.98, 3.424, -13.448], [-2.722, 4.616, -13.434], [-3.722, 7.711, -13.317], [-4.834, 10.699, -13.292], [0.307, 5.598, -13.256], [-0.906, 8.617, -13.154], [-1.748, 1.413, -13.115], [-6.945, 6.663, -13.128], [-3.91, 2.51, -12.327], [-4.791, 5.521, -12.302], [-7.929, 4.44, -12.061], [1.288, 7.678, -11.97], [-0.769, 3.611, -11.992], [-5.765, 8.66, -11.819], [-2.042, 6.675, -10.672], [-2.122, 9.89, -10.528], [-2.093, 1.836, -10.095], [-6.236, 6.427, -10.053], [2.048, 6.204, -9.815], [-3.985, 6.288, -8.72], [-0.232, 6.233, -8.639], [-3.983, 10.416, -8.622], [-0.136, 10.372, -8.67], [-0.013, 2.077, -8.48], [-4.14, 4.178, -7.346], [-4.121, 8.308, -7.266], [0.066, -0.011, -7.19], [-0.058, 4.192, -7.208], [-0.03, 8.327, -7.262], [-6.166, 4.164, -5.904], [-6.231, 8.324, -5.939], [2.08, 8.295, -5.933], [-2.125, 4.151, -5.902], [-2.077, 8.312, -5.888], [-2.078, 10.389, -4.298], [-6.233, 6.233, -4.298], [2.078, 6.233, -4.298], [-2.078, 2.078, -4.298], [-2.078, 6.233, -4.298], [-4.156, 2.078, -2.695], [-4.156, 6.233, -2.695], [-4.156, 10.389, -2.695], [0.0, 2.078, -2.695], [-0.0, 6.233, -2.695], [-4.156, 4.156, -1.348], [-4.156, 8.311, -1.348], [0.0, 0.0, -1.348], [0.0, 4.156, -1.348], [0.0, 8.311, -1.348], [-6.233, 4.156, 0.0], [-6.233, 8.311, 0.0], [2.078, 8.311, 0.0], [-2.078, 4.156, 0.0], [-2.078, 8.311, 0.0], [-2.078, 10.389, 1.603], [-6.233, 6.233, 1.603], [2.078, 6.233, 1.603], [-2.078, 2.078, 1.603], [-2.078, 6.233, 1.603], [-4.156, 2.078, 3.206], [-4.156, 6.233, 3.206], [-4.156, 10.389, 3.206], [0.0, 2.078, 3.206], [-0.0, 6.233, 3.206], [-4.156, 4.156, 4.554], [-4.156, 8.311, 4.554], [0.0, 0.0, 4.554], [0.0, 4.156, 4.554], [0.0, 8.311, 4.554], [-6.262, 4.142, 5.906], [-6.237, 8.299, 5.967], [2.111, 8.318, 5.918], [-2.074, 4.105, 5.896], [-2.084, 8.338, 5.873], [-2.128, 6.23, 7.394], [-2.179, 10.389, 7.512], [2.187, 6.271, 7.541], [-6.26, 6.169, 7.552], [-2.008, 2.06, 7.557], [-0.035, 6.426, 8.946], [-4.186, 2.103, 9.032], [-4.128, 6.092, 9.079], [-4.134, 10.228, 9.257], [0.028, 2.245, 9.288], [-0.397, 8.39, 10.331], [0.251, 4.482, 10.335], [-3.771, 4.069, 10.418], [-4.454, 8.09, 10.487], [-3.814, 11.439, 11.551], [-0.29, 1.374, 11.632], [-1.632, 4.317, 11.883], [-2.373, 7.885, 11.902], [1.923, 5.374, 11.98], [-5.724, 6.433, 12.189], [1.136, 8.715, 12.149], [-4.746, 3.344, 12.548], [-0.322, 6.416, 13.412], [-3.449, 5.568, 13.503], [-4.515, 8.462, 13.583], [0.598, 3.487, 13.592], [2.709, 7.314, 13.712], [-2.373, 2.415, 13.709], [-1.151, 9.404, 13.708], [-6.772, 4.493, 13.749], [-3.297, 10.47, 15.266], [-0.479, 1.254, 15.486], [-1.398, 4.499, 15.509], [-2.422, 7.464, 15.528], [1.647, 5.381, 15.607], [-5.548, 6.467, 15.618], [0.701, 8.501, 15.687], [-4.542, 3.366, 15.63], [2.84, 7.464, 17.307], [-4.484, 8.561, 17.305], [-1.428, 9.588, 17.378], [-0.38, 6.455, 17.353], [0.634, 3.296, 17.328], [-6.637, 4.336, 17.303], [-3.487, 5.42, 17.298], [-2.444, 2.328, 17.345], [0.715, 8.522, 19.249], [1.734, 5.406, 19.254], [-3.482, 10.632, 19.36], [-2.481, 7.463, 19.32], [-1.442, 4.391, 19.323], [-0.342, 1.23, 19.319], [-5.557, 6.415, 19.27], [-4.543, 3.404, 19.322], [-1.312, 9.563, 21.01], [-0.307, 6.472, 21.053], [2.674, 7.533, 21.186], [-4.599, 8.484, 21.1], [-3.531, 5.377, 21.357], [-2.465, 2.271, 21.071], [0.68, 3.347, 21.06], [-6.586, 4.438, 21.343]]}, "structure_relaxed_in_r2scan": {"lattice_angstrom": [[4.156, 8.311, 0.0], [-8.311, 4.156, 0.0], [-0.713, 0.852, 38.28]], "species": ["Hf", "Hf", "Hf", "Hf", "Hf", "Hf", "Hf", "Hf", "Hf", "Hf", "Hf", "Hf", "Hf", "Hf", "Hf", "Hf", "As", "As", "As", "As", "As", "As", "In", "In", "In", "In", "In", "As", "As", "As", "As", "As", "Al", "Al", "Al", "Al", "Al", "As", "As", "As", "As", "As", "In", "In", "In", "In", "In", "As", "As", "As", "As", "As", "Al", "Al", "Al", "Al", "Al", "As", "As", "As", "As", "As", "In", "In", "In", "In", "In", "As", "As", "As", "As", "As", "Al", "Al", "Al", "Al", "Al", "As", "As", "As", "As", "As", "In", "In", "In", "In", "In", "As", "As", "As", "As", "As", "Al", "Al", "Al", "Al", "Au", "Al", "As", "As", "As", "As", "As", "As", "Hf", "Hf", "Hf", "Hf", "Hf", "Hf", "Hf", "Hf", "Au", "Au", "Au", "Au", "Au", "Au", "Au", "Au", "Hf", "Hf", "Hf", "Hf", "Hf", "Hf", "Hf", "Hf", "Hf", "Hf", "Hf", "Hf", "Hf", "Hf", "Hf", "Hf", "Au", "Au", "Au", "Au", "Au", "Au", "Au", "Au"], "cartesian_positions_angstrom": [[-2.795, 9.713, -15.424], [-1.703, 6.685, -15.442], [-3.785, 2.383, -15.265], [-4.881, 5.68, -15.27], [-0.654, 3.454, -15.289], [-5.883, 8.681, -15.331], [-8.035, 4.608, -15.262], [1.379, 7.705, -15.284], [-5.966, 3.462, -13.469], [-2.69, 4.622, -13.453], [-3.666, 7.767, -13.274], [-4.845, 10.732, -13.335], [0.337, 5.616, -13.369], [-0.849, 8.621, -13.249], [-1.724, 1.428, -13.079], [-6.932, 6.689, -13.124], [-3.917, 2.522, -12.329], [-4.749, 5.569, -12.336], [-7.906, 4.415, -11.968], [1.25, 7.662, -11.945], [-0.736, 3.685, -11.927], [-5.7, 8.688, -11.799], [-2.041, 6.664, -10.672], [-2.142, 9.853, -10.583], [-2.064, 1.813, -10.078], [-6.253, 6.374, -10.055], [2.034, 6.241, -9.813], [-4.003, 6.254, -8.694], [-0.249, 6.222, -8.611], [-3.979, 10.41, -8.625], [-0.143, 10.358, -8.673], [-0.008, 2.076, -8.436], [-4.153, 4.151, -7.342], [-4.141, 8.299, -7.278], [0.064, -0.028, -7.183], [-0.062, 4.189, -7.193], [-0.039, 8.325, -7.263], [-6.172, 4.158, -5.887], [-6.236, 8.324, -5.922], [2.072, 8.297, -5.922], [-2.134, 4.149, -5.887], [-2.092, 8.312, -5.882], [-2.078, 10.389, -4.298], [-6.233, 6.233, -4.298], [2.078, 6.233, -4.298], [-2.078, 2.078, -4.298], [-2.078, 6.233, -4.298], [-4.156, 2.078, -2.695], [-4.156, 6.233, -2.695], [-4.156, 10.389, -2.695], [0.0, 2.078, -2.695], [0.0, 6.233, -2.695], [-4.156, 4.156, -1.348], [-4.156, 8.311, -1.348], [0.0, 0.0, -1.348], [0.0, 4.156, -1.348], [0.0, 8.311, -1.348], [-6.233, 4.156, 0.0], [-6.233, 8.311, 0.0], [2.078, 8.311, 0.0], [-2.078, 4.156, 0.0], [-2.078, 8.311, 0.0], [-2.078, 10.389, 1.603], [-6.233, 6.233, 1.603], [2.078, 6.233, 1.603], [-2.078, 2.078, 1.603], [-2.078, 6.233, 1.603], [-4.156, 2.078, 3.206], [-4.156, 6.233, 3.206], [-4.156, 10.389, 3.206], [0.0, 2.078, 3.206], [0.0, 6.233, 3.206], [-4.156, 4.156, 4.554], [-4.156, 8.311, 4.554], [0.0, 0.0, 4.554], [0.0, 4.156, 4.554], [0.0, 8.311, 4.554], [-6.262, 4.144, 5.902], [-6.238, 8.295, 5.955], [2.113, 8.34, 5.916], [-2.074, 4.118, 5.884], [-2.082, 8.346, 5.868], [-2.13, 6.239, 7.387], [-2.186, 10.388, 7.515], [2.21, 6.273, 7.522], [-6.294, 6.169, 7.557], [-2.001, 2.09, 7.561], [-0.016, 6.47, 8.906], [-4.183, 2.152, 9.019], [-4.148, 6.073, 9.049], [-4.129, 10.213, 9.26], [0.013, 2.275, 9.307], [-0.348, 8.431, 10.31], [0.209, 4.528, 10.302], [-3.816, 4.095, 10.47], [-4.365, 8.056, 10.468], [-3.802, 11.519, 11.494], [-0.461, 1.381, 11.66], [-1.644, 4.368, 11.86], [-2.296, 7.859, 11.871], [1.859, 5.334, 12.021], [-5.631, 6.438, 12.253], [1.163, 8.699, 12.159], [-4.742, 3.342, 12.605], [-0.313, 6.39, 13.484], [-3.396, 5.532, 13.576], [-4.436, 8.415, 13.527], [0.576, 3.505, 13.575], [2.72, 7.262, 13.691], [-2.401, 2.455, 13.696], [-1.152, 9.363, 13.687], [-6.797, 4.542, 13.688], [-3.279, 10.494, 15.234], [-0.495, 1.25, 15.512], [-1.369, 4.412, 15.568], [-2.454, 7.467, 15.574], [1.678, 5.37, 15.614], [-5.561, 6.49, 15.598], [0.702, 8.525, 15.666], [-4.549, 3.29, 15.648], [2.796, 7.467, 17.258], [-4.498, 8.552, 17.258], [-1.426, 9.57, 17.332], [-0.374, 6.453, 17.258], [0.647, 3.292, 17.297], [-6.645, 4.35, 17.234], [-3.499, 5.4, 17.222], [-2.449, 2.303, 17.339], [0.688, 8.483, 19.279], [1.7, 5.413, 19.265], [-3.494, 10.628, 19.345], [-2.461, 7.448, 19.288], [-1.432, 4.413, 19.313], [-0.347, 1.219, 19.335], [-5.552, 6.414, 19.274], [-4.552, 3.392, 19.314], [-1.333, 9.561, 21.006], [-0.321, 6.419, 21.223], [2.692, 7.528, 21.208], [-4.587, 8.491, 21.051], [-3.521, 5.359, 21.314], [-2.462, 2.294, 21.03], [0.667, 3.328, 21.045], [-6.573, 4.433, 21.319]]}}, {"contact_face": "(001)", "contact_strains_percent": [-4.0, -4.0], "area_angstrom2": 86.3, "formula": "Al20As45Au18Hf47In20", "electron_barrier_eV": 0.35, "hole_barrier_eV": 1.01, "interface_energy_J_per_m2": 0.48, "k_mesh": [4, 4, 1], "largest_force_eV_per_angstrom": 0.074, "relaxation_settled": true, "thickest_mixed_layer_angstrom": 2.7, "contact_atoms": 65, "contact_atoms_over_3.6_angstrom_from_the_semiconductors": 40, "structure_from_the_learned_potential": {"lattice_angstrom": [[4.156, 8.311, 0.0], [-8.311, 4.156, 0.0], [1.396, -1.619, 39.658]], "species": ["Hf", "Hf", "Hf", "Hf", "Hf", "Hf", "Hf", "Hf", "Hf", "As", "Hf", "Hf", "Hf", "Hf", "Hf", "Hf", "Hf", "Hf", "As", "As", "As", "As", "Hf", "In", "In", "In", "In", "As", "As", "As", "As", "As", "In", "Al", "Al", "Al", "Al", "Al", "As", "As", "As", "As", "As", "In", "In", "In", "In", "In", "As", "As", "As", "As", "As", "Al", "Al", "Al", "Al", "Al", "As", "As", "As", "As", "As", "In", "In", "In", "In", "In", "As", "As", "As", "As", "As", "Al", "Al", "Al", "Al", "Al", "As", "As", "As", "As", "As", "In", "In", "In", "In", "In", "As", "As", "As", "As", "As", "Al", "Al", "Al", "Hf", "Al", "Hf", "Al", "As", "As", "As", "As", "As", "Hf", "Hf", "Hf", "Hf", "Hf", "Hf", "Hf", "Hf", "Hf", "Au", "Au", "Au", "Au", "Au", "Au", "Au", "Au", "Au", "Hf", "Hf", "Hf", "Hf", "Hf", "Hf", "Hf", "Hf", "Hf", "Hf", "Hf", "Hf", "Hf", "Hf", "Hf", "Hf", "Hf", "Hf", "Au", "Au", "Au", "Au", "Au", "Au", "Au", "Au", "Au"], "cartesian_positions_angstrom": [[-5.153, 3.515, -15.842], [-2.371, 9.02, -15.862], [1.734, 3.514, -15.789], [0.461, 7.586, -15.79], [-2.309, 2.116, -15.767], [-3.731, 6.234, -15.659], [3.211, 6.297, -15.629], [0.372, 0.662, -15.624], [-1.045, 4.897, -15.52], [-0.248, 9.716, -14.157], [-5.866, 5.587, -13.644], [-4.406, 8.321, -13.646], [-0.29, 2.722, -13.543], [1.165, 5.586, -13.534], [-2.75, 10.938, -13.541], [-1.513, 7.346, -13.53], [-3.344, 3.851, -13.453], [2.209, 8.439, -13.407], [-1.208, 4.962, -12.389], [1.921, 3.513, -11.91], [-5.375, 3.904, -11.557], [-2.662, 8.757, -11.517], [-0.161, 9.736, -11.426], [-1.309, 1.49, -10.879], [1.991, 6.697, -10.747], [-1.995, 6.424, -10.205], [-6.126, 6.065, -9.908], [-3.901, 1.998, -8.727], [0.169, 6.292, -8.745], [-0.086, 2.031, -8.61], [-4.583, 10.485, -8.573], [-3.983, 6.227, -8.524], [-2.252, 10.62, -9.495], [-4.064, 4.087, -7.268], [-4.19, 8.363, -7.236], [-0.074, 0.023, -7.166], [0.009, 4.201, -7.358], [0.022, 8.291, -7.277], [-6.202, 4.142, -5.953], [-6.269, 8.298, -5.931], [2.027, 8.32, -5.85], [-2.016, 4.151, -5.922], [-2.074, 8.335, -5.942], [-2.078, 10.389, -4.298], [-6.233, 6.233, -4.298], [2.078, 6.233, -4.298], [-2.078, 2.078, -4.298], [-2.078, 6.233, -4.298], [-4.156, 2.078, -2.695], [-4.156, 6.233, -2.695], [-4.156, 10.389, -2.695], [0.0, 2.078, -2.695], [-0.0, 6.233, -2.695], [-4.156, 4.156, -1.348], [-4.156, 8.311, -1.348], [0.0, 0.0, -1.348], [0.0, 4.156, -1.348], [0.0, 8.311, -1.348], [-6.233, 4.156, 0.0], [-6.233, 8.311, 0.0], [2.078, 8.311, 0.0], [-2.078, 4.156, 0.0], [-2.078, 8.311, 0.0], [-2.078, 10.389, 1.603], [-6.233, 6.233, 1.603], [2.078, 6.233, 1.603], [-2.078, 2.078, 1.603], [-2.078, 6.233, 1.603], [-4.156, 2.078, 3.206], [-4.156, 6.233, 3.206], [-4.156, 10.389, 3.206], [0.0, 2.078, 3.206], [-0.0, 6.233, 3.206], [-4.156, 4.156, 4.554], [-4.156, 8.311, 4.554], [0.0, 0.0, 4.554], [0.0, 4.156, 4.554], [0.0, 8.311, 4.554], [-6.245, 4.223, 5.91], [-6.229, 8.286, 5.848], [2.086, 8.42, 5.867], [-2.068, 4.119, 5.95], [-2.098, 8.212, 5.989], [1.935, 6.286, 7.286], [-2.103, 10.414, 7.434], [-6.25, 6.307, 7.548], [-1.976, 2.079, 7.623], [-2.11, 6.084, 7.705], [-4.374, 10.411, 9.007], [-0.002, 10.384, 9.056], [0.178, 5.836, 9.148], [-4.316, 6.1, 9.27], [0.115, 2.13, 9.318], [-0.736, 8.092, 9.638], [-3.334, 8.292, 9.786], [-7.95, 4.066, 10.322], [1.789, 6.237, 11.351], [0.535, 3.289, 11.61], [-3.676, 1.902, 11.637], [-5.116, 5.961, 11.697], [-6.086, 3.363, 11.858], [-2.374, 4.344, 11.957], [-3.967, 8.851, 12.085], [2.851, 8.754, 12.094], [-0.647, 7.648, 12.112], [-0.254, 5.321, 13.617], [-2.988, 6.691, 13.618], [-7.218, 5.259, 13.652], [-5.929, 8.0, 13.685], [-1.756, 9.552, 13.768], [-4.508, 10.872, 13.806], [-1.574, 2.547, 13.876], [-4.374, 3.995, 13.878], [1.107, 8.106, 14.085], [-5.126, 6.053, 15.731], [-3.77, 8.753, 15.76], [-1.05, 7.382, 15.768], [0.443, 3.258, 15.77], [-2.365, 11.581, 15.773], [-2.312, 4.677, 15.788], [1.789, 5.928, 15.792], [-3.775, 1.912, 15.849], [-0.895, 0.506, 15.846], [-4.433, 3.968, 17.794], [-1.662, 2.574, 17.793], [-7.177, 5.349, 17.788], [-1.676, 9.478, 17.784], [1.097, 8.089, 17.796], [-4.438, 10.854, 17.78], [-3.063, 6.713, 17.807], [-0.274, 5.33, 17.8], [-5.813, 8.089, 17.809], [-2.356, 11.576, 19.912], [0.417, 10.182, 19.926], [3.194, 8.793, 19.901], [-3.749, 8.785, 19.935], [-0.973, 7.401, 19.938], [1.803, 6.02, 19.928], [-5.126, 6.019, 19.931], [-2.362, 4.64, 19.94], [0.422, 3.245, 19.928], [-4.404, 10.871, 21.914], [-1.696, 9.51, 21.893], [1.151, 8.098, 21.917], [-5.831, 8.089, 21.927], [-3.076, 6.709, 21.946], [-0.268, 5.276, 21.937], [-7.211, 5.338, 21.931], [-4.458, 3.965, 21.94], [-1.622, 2.576, 21.926]]}, "structure_relaxed_in_r2scan": {"lattice_angstrom": [[4.156, 8.311, 0.0], [-8.311, 4.156, 0.0], [1.416, -1.644, 39.619]], "species": ["Hf", "Hf", "Hf", "Hf", "Hf", "Hf", "Hf", "Hf", "Hf", "As", "Hf", "Hf", "Hf", "Hf", "Hf", "Hf", "Hf", "Hf", "As", "As", "As", "As", "Hf", "In", "In", "In", "In", "As", "As", "As", "As", "As", "In", "Al", "Al", "Al", "Al", "Al", "As", "As", "As", "As", "As", "In", "In", "In", "In", "In", "As", "As", "As", "As", "As", "Al", "Al", "Al", "Al", "Al", "As", "As", "As", "As", "As", "In", "In", "In", "In", "In", "As", "As", "As", "As", "As", "Al", "Al", "Al", "Al", "Al", "As", "As", "As", "As", "As", "In", "In", "In", "In", "In", "As", "As", "As", "As", "As", "Al", "Al", "Al", "Hf", "Al", "Hf", "Al", "As", "As", "As", "As", "As", "Hf", "Hf", "Hf", "Hf", "Hf", "Hf", "Hf", "Hf", "Hf", "Au", "Au", "Au", "Au", "Au", "Au", "Au", "Au", "Au", "Hf", "Hf", "Hf", "Hf", "Hf", "Hf", "Hf", "Hf", "Hf", "Hf", "Hf", "Hf", "Hf", "Hf", "Hf", "Hf", "Hf", "Hf", "Au", "Au", "Au", "Au", "Au", "Au", "Au", "Au", "Au"], "cartesian_positions_angstrom": [[-5.184, 3.517, -15.856], [-2.386, 9.05, -15.865], [1.696, 3.54, -15.756], [0.442, 7.616, -15.788], [-2.341, 2.151, -15.768], [-3.752, 6.243, -15.705], [3.182, 6.314, -15.634], [0.329, 0.697, -15.636], [-1.053, 4.921, -15.498], [-0.288, 9.747, -14.144], [-5.87, 5.566, -13.643], [-4.392, 8.33, -13.644], [-0.325, 2.71, -13.474], [1.174, 5.626, -13.49], [-2.794, 10.979, -13.512], [-1.562, 7.326, -13.548], [-3.353, 3.92, -13.478], [2.25, 8.431, -13.408], [-1.195, 4.98, -12.37], [1.931, 3.5, -11.932], [-5.34, 3.909, -11.524], [-2.605, 8.712, -11.47], [-0.121, 9.723, -11.416], [-1.271, 1.467, -10.872], [1.951, 6.81, -10.765], [-2.03, 6.381, -10.193], [-6.117, 6.057, -9.93], [-3.89, 1.998, -8.72], [0.156, 6.272, -8.733], [-0.063, 2.014, -8.59], [-4.574, 10.465, -8.573], [-4.006, 6.223, -8.476], [-2.246, 10.616, -9.518], [-4.085, 4.071, -7.257], [-4.179, 8.366, -7.223], [-0.064, -0.002, -7.174], [0.015, 4.189, -7.359], [0.029, 8.28, -7.291], [-6.212, 4.139, -5.928], [-6.267, 8.303, -5.912], [2.034, 8.317, -5.844], [-2.019, 4.146, -5.914], [-2.062, 8.333, -5.926], [-2.078, 10.389, -4.298], [-6.233, 6.233, -4.298], [2.078, 6.233, -4.298], [-2.078, 2.078, -4.298], [-2.078, 6.233, -4.298], [-4.156, 2.078, -2.695], [-4.156, 6.233, -2.695], [-4.156, 10.389, -2.695], [0.0, 2.078, -2.695], [0.0, 6.233, -2.695], [-4.156, 4.156, -1.348], [-4.156, 8.311, -1.348], [0.0, 0.0, -1.348], [0.0, 4.156, -1.348], [0.0, 8.311, -1.348], [-6.233, 4.156, 0.0], [-6.233, 8.311, 0.0], [2.078, 8.311, 0.0], [-2.078, 4.156, 0.0], [-2.078, 8.311, 0.0], [-2.078, 10.389, 1.603], [-6.233, 6.233, 1.603], [2.078, 6.233, 1.603], [-2.078, 2.078, 1.603], [-2.078, 6.233, 1.603], [-4.156, 2.078, 3.206], [-4.156, 6.233, 3.206], [-4.156, 10.389, 3.206], [0.0, 2.078, 3.206], [0.0, 6.233, 3.206], [-4.156, 4.156, 4.554], [-4.156, 8.311, 4.554], [0.0, 0.0, 4.554], [0.0, 4.156, 4.554], [0.0, 8.311, 4.554], [-6.235, 4.262, 5.898], [-6.228, 8.282, 5.853], [2.085, 8.406, 5.86], [-2.07, 4.106, 5.935], [-2.087, 8.222, 5.978], [1.975, 6.277, 7.305], [-2.051, 10.45, 7.406], [-6.245, 6.324, 7.595], [-1.965, 2.059, 7.625], [-2.103, 6.069, 7.69], [-4.282, 10.452, 8.938], [0.014, 10.393, 9.066], [0.179, 5.825, 9.125], [-4.279, 6.13, 9.285], [0.093, 2.124, 9.324], [-0.715, 8.092, 9.642], [-3.331, 8.337, 9.782], [-7.942, 4.065, 10.342], [1.703, 6.337, 11.366], [0.437, 3.341, 11.607], [-3.676, 1.887, 11.665], [-5.105, 5.933, 11.691], [-6.072, 3.341, 11.838], [-2.33, 4.318, 11.974], [-3.988, 8.883, 12.078], [2.826, 8.758, 12.108], [-0.686, 7.66, 12.114], [-0.299, 5.318, 13.656], [-3.004, 6.715, 13.658], [-7.214, 5.265, 13.643], [-5.928, 8.009, 13.686], [-1.77, 9.535, 13.8], [-4.472, 10.904, 13.826], [-1.57, 2.525, 13.93], [-4.4, 4.011, 13.87], [1.115, 8.065, 14.127], [-5.142, 6.062, 15.701], [-3.778, 8.734, 15.753], [-1.09, 7.384, 15.756], [0.479, 3.242, 15.769], [-2.345, 11.59, 15.782], [-2.346, 4.683, 15.804], [1.783, 5.873, 15.786], [-3.806, 1.927, 15.804], [-0.878, 0.515, 15.867], [-4.435, 3.959, 17.78], [-1.666, 2.572, 17.757], [-7.168, 5.346, 17.77], [-1.687, 9.47, 17.766], [1.082, 8.09, 17.734], [-4.426, 10.848, 17.742], [-3.066, 6.714, 17.806], [-0.292, 5.326, 17.759], [-5.802, 8.083, 17.796], [-2.355, 11.574, 19.926], [0.417, 10.178, 19.898], [3.186, 8.789, 19.875], [-3.754, 8.783, 19.957], [-0.972, 7.394, 19.939], [1.798, 6.027, 19.888], [-5.123, 6.012, 19.933], [-2.372, 4.636, 19.955], [0.415, 3.253, 19.931], [-4.404, 10.872, 21.905], [-1.709, 9.517, 21.836], [1.165, 8.088, 21.843], [-5.848, 8.095, 21.893], [-3.106, 6.704, 21.975], [-0.258, 5.246, 21.913], [-7.23, 5.347, 21.891], [-4.477, 3.982, 21.966], [-1.61, 2.577, 21.889]]}}], "notes_on_the_results": {"notes": ["in cells 1 and 2 the two interfaces together are rich in the semiconductor's anions, as the search could choose among a face's endings and add atoms; a real contact with fewer to draw on could have another barrier", "in 1 of its 2 cells the two crystals have mixed, so the interface isn't abrupt: the barrier there is that of the mixed layer found, and not of the contact's own crystal and face, and the interface energy includes the heat of that reaction, as far as this thin cell and short search let it go", "the search could add or remove atoms at the chemical potentials given, as if from a reservoir, and the interface energy includes what that gained; had the two crystals been their only source, with pure elements left over or the alloy's proportions shifted, the same cells would give 0.90 J/m², or less if those elements reacted in turn", "along (001) this ordered alloy is a stack of pure planes, and the search tried only three of each face's four endings, so which parent compound's layer meets the contact, and a surplus of up to a plane, may come from that limit or from only a slight preference"]}, "run_times": ["structure search with the learned potential PET-MAD, 2 runs (144 to 150 atoms): 684 to 687 s each on 16 vCPUs (AMD EPYC).", "r²SCAN relaxation of a contact's cell in our DFT code (144 atoms): 394 s on 16 vCPUs (AMD EPYC).", "r²SCAN single point of a contact's cell in our DFT code, 2 runs (144 to 150 atoms): 164 to 188 s each on 32 vCPUs (AMD EPYC).", "r²SCAN single point of the bulk semiconductor in our DFT code (4 atoms): 5 s on 16 vCPUs (AMD EPYC).", "r²SCAN single points of the bulk references in our DFT code, 5 runs (1 to 4 atoms): 4 to 11 s each on 8 vCPUs (AMD EPYC, Intel Xeon).", "r²SCAN single points of the bulk references in our DFT code, 2 runs (1 to 2 atoms): 5 to 6 s each on 16 vCPUs (AMD EPYC).", "r²SCAN relaxation of a contact's cell in our DFT code (150 atoms): 165 s on 32 vCPUs (AMD EPYC)."]}